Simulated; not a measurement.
{"material": "amorphous Si₇₁P₁₅Zr₁₄ oxide", "nominal_atomic_percent": {"O": 67.48, "P": 4.88, "Si": 23.09, "Zr": 4.55}, "how_its_cells_were_made": "The learned potential PET-MAD-S 1.6 cooled 6 melts of about 100 atoms (starting temperature 4400 to 4500 K) at 96 to 99 K/ps, with its pressure corrected to DFT's, to 45% of their starting temperature, and then to 300 K in a few ps. VASP, in r²SCAN+rVV10 without spin, then relaxed each glass's atoms and volume at 0 K. Springs kept the hot anions from pairing. So fast a quench leaves more disorder than a real glass has, and the composition may really crystallise or unmix.", "cell": "Number 4 of 6. One cell's values scatter about the glass's.", "atoms_in_the_cell": {"O": 69, "P": 6, "Si": 23, "Zr": 4}, "structure": {"method": "A learned potential's quench, last relaxed in r²SCAN+rVV10 by our DFT code.", "cubic_cell_side_angstrom": 11.36, "positions_angstrom": {"O": [[10.01, 6.21, 5.63], [6.8, 1.46, 9.22], [4.32, 3.35, 4.56], [3.79, 7.95, 1.65], [3.21, 8.1, 4.18], [7.99, 3.76, 8.96], [2.74, 3.35, 8.27], [10.71, 0.82, 9.81], [5.6, 10.62, 8.49], [7.97, 2.25, 4.74], [2.22, 3.8, 5.64], [1.21, 7.94, 8.1], [6.18, 7.52, 6.57], [7.67, 9.5, 6.84], [9.77, 7.57, 0.76], [6.89, 0.75, 6.65], [8.14, 8.42, 9.14], [0.67, 2.08, 0.5], [4.04, 5.16, 0.58], [0.65, 11.26, 1.9], [10.68, 9.9, 0.01], [4.63, 1.58, 7.7], [1.7, 1.08, 6.2], [7.39, 6.91, 11.16], [7.45, 8.4, 4.62], [4.37, 4.96, 6.48], [0.18, 11.01, 7.79], [10.05, 8.43, 7.32], [8.88, 5.02, 0.82], [0.28, 3.16, 9.47], [5.2, 3.46, 9.38], [4.99, 9.73, 3.09], [5.54, 7.12, 3.47], [7.06, 3.2, 11.28], [9.46, 5.78, 8.39], [10.17, 1.57, 3.38], [7.54, 5.73, 4.6], [6.51, 0.25, 4.1], [3.66, 7.65, 7.15], [9.6, 9.74, 2.39], [1.71, 6.74, 2.76], [4.45, 10.78, 10.93], [5.76, 8.65, 10.17], [9.59, 4.1, 4.2], [8.02, 9.43, 0.2], [9.21, 10.71, 8.54], [3.91, 6.16, 9.57], [0.88, 5.21, 7.96], [2.11, 4.63, 10.36], [1.33, 8.85, 1.31], [1.6, 2.04, 3.14], [3.27, 5.65, 4.33], [2.98, 1.01, 1.2], [8.29, 2.9, 2.19], [1.25, 6.92, 5.31], [2.34, 9.94, 6.8], [9.88, 1.58, 7.49], [1.78, 10.84, 10.9], [8.31, 4.43, 6.62], [7.92, 7.01, 2.37], [2.2, 6.8, 11.34], [6.89, 5.77, 8.26], [3.31, 1.56, 10.0], [8.87, 11.14, 5.06], [9.62, 2.73, 11.23], [3.39, 9.26, 9.12], [5.53, 9.73, 5.61], [0.36, 10.49, 5.09], [3.91, 0.3, 4.57]], "P": [[3.55, 4.42, 5.31], [2.25, 6.86, 4.23], [3.19, 5.64, 10.85], [8.21, 5.02, 8.07], [10.31, 0.46, 8.32], [6.69, 8.76, 5.94]], "Si": [[8.47, 3.46, 0.71], [7.32, 8.39, 10.51], [3.95, 2.5, 8.86], [8.87, 9.22, 7.96], [8.92, 5.14, 5.25], [11.01, 2.23, 10.6], [8.5, 6.56, 0.93], [3.16, 0.37, 11.08], [5.19, 10.76, 4.32], [4.45, 8.23, 3.08], [6.74, 3.0, 9.72], [4.78, 9.83, 9.66], [2.25, 7.56, 1.4], [0.77, 10.19, 0.62], [1.46, 1.36, 1.71], [7.6, 0.76, 5.2], [1.14, 10.95, 6.44], [1.46, 4.12, 8.94], [9.04, 2.7, 3.61], [2.59, 8.68, 7.8], [9.49, 9.18, 0.88], [7.13, 7.01, 3.74], [6.01, 0.74, 7.98]], "Zr": [[10.34, 11.0, 3.77], [11.18, 6.74, 7.2], [4.92, 6.34, 7.82], [2.72, 1.89, 4.76]]}}, "density": {"method": "The volume that VASP's r²SCAN+rVV10 gave after the learned potential's quench.", "known_error": "It was 4% from the measured density (root mean square) in 45 oxide glasses and dense films.", "g_per_cm3": 2.61}, "thermal_conductivity": {"method": "Calculated by the harmonic theory of Allen and Feldman, in r²SCAN+rVV10 without spin, by our plane-wave PAW DFT code. That relaxed the cell's atoms again at its volume, to 0.003 eV/Å, and found its force constants by perturbation theory, at 500 eV and Γ. They were interpolated to 4×4×4 wavevectors, with the long-ranged forces of the Born charges. A mode's diffusivity sums its couplings to the others by the heat flux, and we gave that sum's delta function a Gaussian's standard deviation of 1.4 meV, which is four spacings of the lower half of the modes. The modes have Bose–Einstein statistics, and the structure is frozen at every temperature. Anharmonicity, the long free paths of sound waves, any electrons' heat and a film's interfaces are left out.", "known_error": "It usually reads low, and it failed its check on films. For about 55 bulk oxide glasses at room temperature, it gave a median 0.8 of the measured value, and 0.65 to 1.1 for eight in ten. About a quarter of those were measured as diffusivities, which we multiplied by our own heat capacities. For 19 oxide and nitride films the median was 0.8 too, but that range was 0.5 to 1.6, and it predicted the changes between one laboratory's films no better than assuming none. In–Zn and In–Ga–Zn oxides read 0.45 to 0.75, and no oxide of Hf or Zr could be checked. Other temperatures are nearly unchecked, and the cold values can be much lower still, as Si₃N₄'s was at 100 K.", "at_300_k_w_per_m_k": 0.81, "along_x_y_and_z_at_300_k_w_per_m_k": [0.829, 0.821, 0.779], "by_temperature_w_per_m_k": {"100 K": 0.44, "150 K": 0.585, "200 K": 0.683, "250 K": 0.755, "300 K": 0.81, "400 K": 0.889, "500 K": 0.94, "600 K": 0.975}}, "dielectric_response": {"method": "Perturbation theory in r²SCAN+rVV10 by our DFT code, on a shifted 2×2×2 mesh, with the ions' part from the harmonic modes at Γ. One soft mode can dominate that part in a cell.", "known_error": "These weren't themselves checked against measurements. In 356 oxide cells both constants were a median 2% above those of a method in VASP, whose static constant erred by about 25% against measured oxides. That one was 1.6 to 1.8 times too high for five of nine films with much La or Zr, and only 0.4 to 0.6 of the four highest measured constants, those of Nb₂O₅, SrTa₂O₆, LaLuO₃ and a bismuth borate.", "electronic_dielectric_constant": 2.4, "static_dielectric_constant": 4.92, "mean_born_charges_e": {"O": -1.69, "P": 3.6, "Si": 3.35, "Zr": 4.51}}, "run_times": ["r²SCAN+rVV10 relaxation, perturbation theory with a field and Allen–Feldman sums in our DFT code (102 atoms): 506 s on 16 vCPUs (AMD EPYC)."]}